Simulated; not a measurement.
{"formula": "La2Ir3Si", "space_group": "R-3m", "property": "Mössbauer parameters", "of": {"nucleus": "193Ir"}, "method": {"name": "r²SCAN", "program": "dft", "known_error": "These runs use's own PAW data, which differ from the ground state's."}, "notes": ["Spin–orbit coupling is left out, which can move the gradients at and beside Ir. In our tests it moved some heavy elements' by next to nothing, and Bi's in Bi₂Se₃ by over half."], "structure": {"cell": {"a": 5.688, "c": 12.014}, "sites": [["La", "6c", 0, 0, 0.373], ["Ir", "9d", 0.5, 0, 0.5], ["Si", "3a", 0, 0, 0]], "relaxed_in": "r²SCAN", "starting_structure": "a calculated one from the Alexandria database"}, "values": {"sites": {"Ir": {"isomer_shift_mm_per_s": 0.56, "quadrupole_splitting_mm_per_s": 3.49, "Vzz_1e21_V_per_m2": 21.0, "asymmetry": 0.69, "Vzz_axis": "at 54° to its shortest bond (to Si)"}}}, "ground_state": {"method": "r²SCAN", "program": "dft", "energy_above_hull_meV_per_atom": 109, "magnetic_order": "none"}, "notes_on_the_results": {"notes": ["The parameters are for atoms at rest. Velocities are for the γ ray of 73 keV. The splitting has the sign of eQVzz, for the ground level's tabulated quadrupole moment Q of +751 mb (Stone, IAEA, INDC(NDS)-0833, 2021).", "By Löwdin's projections in the DFT code, Ir's d orbitals hold 8.05 electrons, and dxy + dx²−y² − (dxz + dyz)/2 − dz² is −0.10, with z along the axis of Vzz. These counts move charge from anions to cations, so they compare only between sites with like neighbours, and to about 0.03 electron. A positive imbalance makes Vzz more positive, but uneven p orbitals, which aren't counted, often outweigh it.", "The isomer shift is against Ir metal, from the density at the nucleus by a straight line that is fitted to the measured shifts of 7 sites. So few sites make the known error itself unsure, and five of them are complex ions, which we calculated in salts of our own choice."]}, "run_times": {"this_property": ["r²SCAN single point with electric field gradients (6 atoms, 16×16×16 k-mesh): 2.5 min on 4 vCPUs (Intel Xeon).", "r²SCAN single point with electric field gradients on a coarser k-mesh as a check (6 atoms, 12×12×12 k-mesh): 18 s on 4 vCPUs (Intel Xeon).", "r²SCAN single point (6 atoms, 784 k-points): 22 s on 4 vCPUs (Intel Xeon).", "Together these used 13 vCPU-minutes."]}}